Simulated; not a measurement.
{"film": "amorphous In–Zn oxide (In:Zn = 2:1)", "defect": "one added H", "method": "Plane-wave PAW DFT in VASP 6.6.1, with the potentials In_d, Ga_d_GW, Zn, O and H, at 450 eV, in a periodic amorphous cell of about 72 metal atoms, made self-consistent at the one k-point (¼, ¼, ¼). Each run begins with a rough one in PBEsol, which in a charged cell gives a BRMIX warning, as it starts from neutral atoms. Every run is a single point at a structure that r²SCAN relaxed in our DFT code, in a cell that a learned potential had quenched. A defect's structure is a minimum from a search about one site. It needn't be the lowest there, nor its charge the stable one. The cell has one defect for about 100 O, and a uniform background cancels any charge. Its O are matched to the perfect film's by the least movement, which also names any vacant site, and a distance from the defect is from the nearest of that site and its H. r²SCAN and LAK are meta-GGAs, and HSE06 is a screened hybrid. A shift is a core electron's binding energy, as XPS sees it, less its element's mean in the perfect cell. An initial-state shift has no hole, and is that of the depth of r²SCAN's 1s level, for the metals too. A shift with the hole comes from the cost in total energy of taking an electron from one atom's O 1s, In 3d, Ga 2p or Zn 2p shell and out of the cell, while the valence electrons relax, without spin, and the atoms and the other core electrons are held. That cost less the 1s level's depth is set against its mean over eight O, or two atoms of that metal, drawn at random from the perfect cell, and the difference is added to the initial-state shift. A defect's cell is aligned with the perfect one on the levels of the half of the atoms that lie furthest from the defect. The atoms described are any hydroxyl's O, the nearest metal to any H on metal and, where electrons are trapped, the nearby metal or pair of metals whose spheres gain most s electrons in r²SCAN. Beside an H, those must also match the metals that hold the electrons in our DFT code. If that leaves no O or no metal, the most changed one is added, which is that within 4 Å whose 1s level the defect moves most, up or down. In, Ga and Zn count as bonded to O within 2.65, 2.35 and 2.5 Å, and to H within 2.45, 2.2 and 2.25, and H to O within 1.3.", "film's_making": "The film is modelled by 8 cubic, periodic and stoichiometric cells of 168 atoms, with no surface and no hydrogen of their own. A learned potential cooled each from a melt, at 30 K/ps from 1,900 to 700 K, at no pressure. Most compositions were cooled more slowly, but those like this one then tend to crystallise. r²SCAN relaxed the cells to zero pressure, though a cube keeps a shear stress of about 1 GPa, and aged them: it put a vacancy (neutral, and +2) or a proton at each O, or a hydride beside each metal atom, relaxed, undid that and relaxed again, and kept any form that was over 0.04 eV lower with no O–O or metal–metal bond. A wider search can still find lower ones. A sputtered or ALD film isn't made so, and its structure may differ.", "known_errors": "An initial-state shift can have the wrong sign beside a defect: in our first 450 or so defects, r²SCAN's hole added 0.4 to 1.0 eV at a hydroxyl, and took 0.3 to 1.0 eV from a metal with trapped electrons, 0.2 ± 0.1 from a hydride's metal and 0.1 ± 0.2 from an O beside a vacancy. Beside a charged defect that was alone, with no free carriers, the shifts would be roughly 0.2 eV higher for each positive charge and lower for each negative one, which can be 100% of them, and that isn't added. The few drawn atoms leave the zero of the shifts with a hole unsure by about 0.04 eV, or 8% of a shift of 0.5 eV. In five defects' cells, a cutoff of 600 eV or four k-points moved r²SCAN's shifts by at most 0.01 eV, or 2% of their mean size. Between gases, such shifts were within about 5% of those of PySCF with all electrons, though each metal had only two or three gases. No larger cell was tried, and no second code has repeated a film.", "lab_check": "Against hydroxyls' measured O 1s shifts in eight crystalline hydroxides and oxyhydroxides, r²SCAN's were 14% (0.16 eV) off on average, mostly too small, which passes our bar of 25%. LAK's and HSE06's were 12% off. In amorphous InGaZnO₄, ZnGa₂O₄ and ZnAl₂O₄, seven separations of O 1s from a metal's line, less the same in that metal's own oxide, were 92% (0.23 eV) off in r²SCAN, which misses that bar, though the sources themselves scatter by 0.1 to 0.3 eV. The shifts of metal–metal bonds in GaSe and InSe had the right sign and were 33% too small, but are too few for a test. No shift at a vacancy or a hydride was checked.", "series": "XPS shifts: added H atoms in amorphous In–Zn oxide (In:Zn = 2:1)", "cell": {"name": "cell 4, site 144", "atoms_with_no_defect": "In48 Zn24 O96", "side_Å": 13.02, "film's_density_g/cm³": 6.48}, "charge": "−1", "hydrogen_is": "a hydroxyl", "atoms_within_4_Å_of_the_defect_or_described_below,_by_their_numbers_in_this_cell,_xyz_in_Å": "H 168: 0.00 0.00 0.00; O 86: -0.24 -0.80 -0.49; O 111: -0.65 1.86 -0.58; In 11: -0.79 0.38 -2.26; In 16: 1.55 -2.02 -0.40; O 144: 2.35 1.09 -0.40; Zn 69: 1.09 2.51 -0.05; Zn 54: -0.97 -1.65 1.96; In 32: -2.20 1.40 1.03; O 80: -0.30 -0.11 2.86; O 91: 2.56 -1.16 1.31; O 132: 0.30 -2.96 1.15; O 103: 1.04 0.05 -3.25; In 46: 1.73 -0.70 3.18; O 97: -3.14 0.52 -1.92; O 99: -1.76 -1.40 -3.11; In 24: 2.92 0.79 -2.37; O 166: 1.82 2.91 1.80; O 106: 3.02 -1.38 -1.99; O 115: 0.93 -3.21 -2.07; In 40: 3.68 0.81 1.15; In 7: -3.26 -1.61 -1.51", "about_this_form": ["In r²SCAN this form's highest filled level lies over the conduction edge or within 0.3 eV of it, so in a larger cell the band may take its electrons.", "Its H is bonded as at charge +1, and metals nearby trap the two further electrons. Except in Ga-rich films with no In, such forms nearly always lie over their site's form at +1 in HSE06, even with the Fermi level at the conduction edge."], "atoms": [{"line": "O 1s of atom 86", "is": "a hydroxyl's O", "neighbours_(and_how_many_O_each_metal_has)": "In at 2.17 Å (6 O), In at 2.20 Å (6 O); H at 0.972 Å", "from_the_defect_Å": 0.97, "in_the_perfect_film": "Zn at 1.93 Å (4 O), In at 2.06 Å (5 O), In at 2.14 Å (6 O)", "moved_from_there_Å": 2.14, "initial-state_shift_in_r²SCAN_eV": 0.76, "of_which_the_change_from_the_perfect_film_eV": 0.92, "shift_with_the_hole_eV": {"r²SCAN": 1.32, "LAK": 1.43, "HSE06": 1.25}}, {"line": "In 3d of atom 32", "is": "a metal with a share of the trapped electrons", "neighbours": "O at 2.09, 2.23, 2.28 and 2.32 Å; nearest metal Zn at 3.12 Å", "from_the_defect_Å": 2.8, "in_the_perfect_film": "O at 2.06, 2.08, 2.18, 2.23 and 2.38 Å; nearest metal Zn at 3.18 Å", "moved_from_there_Å": 0.13, "s_electrons_gained_in_r²SCAN": 0.14, "initial-state_shift_in_r²SCAN_eV": 0.29, "of_which_the_change_from_the_perfect_film_eV": 0.12, "shift_with_the_hole_eV": {"r²SCAN": -1.05, "LAK": -1.09, "HSE06": -1.25}}], "other_atoms_within_4_Å": {"columns": "the atom (and its neighbours), its distance from the defect in Å, its initial-state shift in r²SCAN, and the change in that from the perfect film, in eV", "rows": ["O 111 (In2Zn2) 2.06 -0.01 -0.01", "In 11 (6 O) 2.43 0.02 -0.15", "In 16 (6 O) 2.58 -0.27 -0.36", "O 144 (In2Zn, was In3Zn) 2.62 -0.60 -0.40", "Zn 69 (4 O) 2.73 -0.40 -0.25", "Zn 54 (3 O, was 4 O) 2.75 0.66 0.87", "O 80 (In2Zn) 2.88 0.07 0.23", "O 91 (In4) 3.10 0.10 -0.15", "O 132 (InZn3) 3.19 -0.03 0.05", "O 103 (In3Zn) 3.41 -0.26 0.19", "In 46 (5 O) 3.69 -0.10 -0.01", "O 97 (In2Zn2, was In2Zn3) 3.72 0.50 0.61", "O 99 (In3Zn) 3.83 0.34 0.23", "In 24 (6 O) 3.85 -0.67 0.04", "O 166 (In2Zn) 3.88 -0.31 -0.15", "O 106 (In4) 3.88 -0.34 -0.06", "O 115 (In2Zn, was In3Zn) 3.93 -0.38 -0.50", "In 40 (5 O) 3.93 0.06 -0.15", "In 7 (5 O, was 6 O) 3.94 0.59 0.50"]}, "initial-state_shifts_in_r²SCAN_of_the_cell's_95_O_other_than_a_hydroxyl's": {"mean_change_from_the_perfect_film_of_the_11_within_4_Å_eV": 0.0, "greatest_eV": {"here": 0.6, "at_the_same_sites_in_the_perfect_film": 0.6}, "number_over_+0.8_eV": {"here": 0, "at_the_same_sites_in_the_perfect_film": 0}}, "rough_addition_to_the_shifts_beside_the_defect_if_it_were_alone,_with_no_background_or_free_carriers,_as_a_point_charge_in_the_film's_calculated_static_permittivity_eV": -0.18, "mean_seconds_for_one_hole_on_16_vCPUs,_with_the_last_two_starting_from_r²SCAN's_orbitals": {"the start in PBEsol": 190, "r²SCAN": 394, "LAK": 428, "HSE06": 2144}, "run_times": ["r²SCAN ground state, with core levels and field gradients, in VASP, 2 runs (168 to 169 atoms): 707 to 738 s each on 16 vCPUs (AMD EPYC).", "single points with a core hole in r²SCAN, then LAK, then HSE06, in VASP, 2 runs (169 atoms): 2,990 to 3,327 s each on 16 vCPUs (AMD EPYC).", "LAK ground state, with core levels and field gradients, in VASP (169 atoms): 849 s on 16 vCPUs (AMD EPYC).", "HSE06 ground state, with core levels and field gradients, in VASP (169 atoms): 2,503 s on 16 vCPUs (Intel Xeon)."]}